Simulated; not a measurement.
{"formula": "RbNa6Hg4", "space_group": "P-6m2", "property": "electric field gradients and quadrupole couplings", "method": {"name": "r²SCAN", "program": "dft", "known_error": "These runs use's own PAW data, which differ from the ground state's."}, "notes": ["The gradients are for atoms at rest. Vzz is the tensor's principal value of largest size. A coupling is the size of eQVzz/h, for the isotope's tabulated quadrupole moment Q (Stone, IAEA, INDC(NDS)-0833, 2021). A site's number counts its element's sites in the structure's order.", "Spin–orbit coupling is left out, which can move the gradients at and beside Hg. In our tests it moved some heavy elements' by next to nothing, and Bi's in Bi₂Se₃ by over half."], "caution": "Some of these results are doubtful; see the notes after them.", "values": {"sites": {"Rb": {"Vzz_1e21_V_per_m2": 0.62, "asymmetry": 0.0, "isotope": "87Rb", "quadrupole_coupling_size_MHz": 2.0, "highest_NQR_line_MHz": 1.0}, "Na1": {"Vzz_1e21_V_per_m2": 0.52, "asymmetry": 0.29, "isotope": "23Na", "quadrupole_coupling_size_MHz": 1.31, "highest_NQR_line_MHz": 0.664}, "Na2": {"Vzz_1e21_V_per_m2": -0.41, "asymmetry": 0.88, "isotope": "23Na", "quadrupole_coupling_size_MHz": 1.03, "highest_NQR_line_MHz": 0.576}, "Hg1": {"Vzz_1e21_V_per_m2": 4.38, "asymmetry": 0.0, "Vzz_axis": "along c", "isotope": "201Hg", "quadrupole_coupling_size_MHz": 41.0, "highest_NQR_line_MHz": 20.5}, "Hg2": {"Vzz_1e21_V_per_m2": 9.9, "asymmetry": 0.64, "Vzz_axis": "along c", "isotope": "201Hg", "quadrupole_coupling_size_MHz": 92.6, "highest_NQR_line_MHz": 49.3}}}, "structure": {"cell": {"a": 8.866, "c": 5.029}, "sites": [["Rb", "1a", 0, 0, 0], ["Na", "3j", 0.5318, 0.4682, 0], ["Na", "3k", 0.2014, 0.7986, 0.5], ["Hg", "1c", "1/3", "2/3", 0], ["Hg", "3k", 0.7859, 0.2141, 0.5]], "relaxed_in": "r²SCAN", "starting_structure": "a calculated one from the Alexandria database"}, "ground_state": {"method": "r²SCAN", "program": "dft", "energy_above_hull_meV_per_atom": 19, "magnetic_order": "none"}, "notes_on_the_results": {"notes": ["At Hg2, a coarser mesh of k-points changes the gradient by 10%.", "At Rb, Na1 and Na2, a coarser mesh of k-points may change the gradient by up to a quarter, or by 0.04 × 10²¹ V/m² where it is small.", "We haven't compared a gradient at Hg1 and Hg2 with measurement, so the known error doesn't cover it.", "Where the asymmetry is near 1, Vzz's sign and axis say little."]}, "run_times": {"this_property": ["r²SCAN single point with electric field gradients (11 atoms, 637 k-points): 1.9 min on 4 vCPUs (Intel Xeon).", "r²SCAN single point with electric field gradients on a coarser k-mesh as a check (11 atoms, 360 k-points): 66 s on 4 vCPUs (Intel Xeon).", "Together these used 12 vCPU-minutes."]}}